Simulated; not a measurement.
{"formula": "Ba2CuGe2O7", "space_group": "P-42_1m", "property": "surface energy and band edges", "of": {"face": "(2 0 1)", "termination": "O, with O at 0.78 Å, O at 1.10 Å, O at 1.56 Å, Ge at 1.65 Å, Ge at 1.80 Å and Ba2O at 2.12 Å beneath it as cut"}, "method": {"name": "r²SCAN on a slab, with HSE06 for the band edges that are marked so", "program": "dft", "known_error": "Magnets with a gap are untested, and on ten faces of other crystals ionisation energies were on average 0.8 eV too low in r²SCAN and 0.4 eV off in HSE06, and up to 1.7 and 1.1 too low."}, "notes": ["The slab was started in the crystal's magnetic order, and no other was tried at the face.", "The band edges are the crystal's own, and leave out the face's states in the gap.", "The moments are sizes, for each element's outermost atoms, however deep those lie. Each is within a sphere whose radius is about 0.4 of its atom's shortest bond, so a change in that bond at the face changes the value by that alone.", "The cut isn't flat, but goes round some atoms.", "The cut breaks 13.6 Ba–O (2.67 to 3.08 Å) and 3.4 Cu–O (1.94 Å) bonds per nm², for the two new faces together.", "The slab's atoms weren't shaken in DFT, so any distortion that orders the orbitals at the face may have been missed. In our tests with a U on six faces whose ions have a choice of orbitals, shaking lowered two surface energies, by 12 and 23%.", "The slab is bare and stoichiometric. A learned potential (PET-OMat) chose its cut and starting positions, from which r²SCAN relaxed it, with its middle held. A reconstruction may have been missed.", "The remaining notes are on the crystal's structure and ground state.", "r²SCAN can choose the wrong magnetic order, or give one to a crystal that really has none."], "caution": "Some of these results are doubtful; see the notes after them.", "values": {"surface_energy_J_per_m2": 0.71, "ionisation_energy_eV": 6.25, "electron_affinity_eV": 4.83, "ionisation_energy_hse06_eV": 7.6, "electron_affinity_hse06_eV": 3.65, "gap_at_face_eV": 0.75, "filled_surface_states_above_valence_top_eV": 0.3, "empty_surface_states_below_conduction_bottom_eV": 0.38, "tensile_surface_stress_averaged_over_directions_N_per_m": 0.5, "outer_atoms_move_out_from_slab_middle_A": {"O": -0.54}, "moment_within_spheres_of_topmost_atoms_μB": {"Cu": 0.6}, "their_moment_within_spheres_in_the_crystal_μB": {"Cu": 0.68}}, "structure": {"cell": {"a": 8.513, "c": 5.418}, "sites": [["Ba", "4e", 0.1664, 0.6664, 0.4922], ["Cu", "2a", 0, 0, 0], ["Ge", "4e", 0.3615, 0.8615, 0.0226], ["O", "2c", 0, 0.5, 0.8497], ["O", "4e", 0.3667, 0.8667, 0.7045], ["O", "8f", 0.0816, 0.1856, 0.8355]], "relaxed_in": "r²SCAN", "starting_structure": "a calculated one from the Materials Project", "slab": {"atoms": 144, "thickness_A": 20.1, "surface_cell": {"a": 8.51, "b": 13.78, "gamma": 90.0}}}, "ground_state": {"method": "r²SCAN", "program": "dft", "energy_above_hull_meV_per_atom": 29, "magnetic_order": "antiferromagnetic"}, "notes_on_the_results": {"notes": ["Relaxing moves O atoms by up to 1.4 Å, so the values are of a face that has rearranged, and may no longer end as it was cut.", "The remaining notes are on the crystal's structure and ground state.", "In rougher runs, whose k-points may differ, another magnetic order lies only 2.7 meV per Cu above the one that is given, and has a gap in r²SCAN that is about 0.3 eV narrower.", "Without a U, the gap in r²SCAN of a compound with moments on an open d shell can be several times too narrow."]}, "run_times": {"this_property": ["The learned potential PET-OMat, first guess at the structure, which DFT may not use (24 atoms): 8 s on 4 vCPUs (Intel Xeon).", "The learned potential PET-OMat, screening and relaxations of candidate slabs, 4 runs: from 3.0 min (at most 200 atoms, 1 face) to 7.2 min (at most 96 atoms, 11 faces) on 16 vCPUs (Intel Xeon), summing to 17 min.", "r²SCAN relaxation in a fixed cell, 6 runs (spin-polarised, cell with vacuum): from 75 s (48 atoms, 6 k-points, 7 steps) to 13 min (144 atoms, 6 k-points, 8 steps) on 16 vCPUs (AMD EPYC), summing to 26 min.", "r²SCAN single point, 10 runs (spin-polarised): from 39 s (24 atoms, 108 k-points) to 6.9 min (96 atoms, 12 k-points, cell with vacuum) on 16 vCPUs (AMD EPYC), summing to 24 min.", "r²SCAN single point (144 atoms, 12 k-points, spin-polarised, cell with vacuum): 7.3 min on 32 vCPUs (AMD EPYC).", "r²SCAN single point, 2 runs (24 atoms, spin-polarised): 41 s (32 k-points) and 48 s (36 k-points) on 4 vCPUs (AMD EPYC).", "r²SCAN single point with band energies (144 atoms, 12 k-points, bands at 17 k-points, spin-polarised, cell with vacuum): 13 min on 32 vCPUs (AMD EPYC).", "r²SCAN single point with band energies (24 atoms, 16 k-points, bands at 1 k-point, spin-polarised): 25 s on 4 vCPUs (AMD EPYC).", "r²SCAN single point with band energies, 2 runs (72 atoms, spin-polarised, cell with vacuum): 5.5 min (12 k-points, bands at 29 k-points) and 6.4 min (18 k-points, bands at 22 k-points) on 16 vCPUs (AMD EPYC).", "HSE06 single point with band energies (24 atoms, 16 k-points, bands at 2 k-points, spin-polarised): 67 s on 16 vCPUs (AMD EPYC).", "HSE06 single point (96 atoms, 4 k-points, spin-polarised, cell with vacuum): 4.3 h on 32 vCPUs (AMD EPYC).", "HSE06 single point (48 atoms, 6 k-points, spin-polarised, cell with vacuum): 1.8 h on 16 vCPUs (AMD EPYC).", "Together these used 199 vCPU-hours.", "These runs were for 3 cuts of its faces together."]}}